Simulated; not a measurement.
{"material": "amorphous Sn₀.₉Ti₀.₁O₂ on Si", "family": "amorphous insulators on silicon, germanium and other cubic channels", "design": {"channel": "Si", "host": "Sn", "guest": "Ti", "share": 0.1, "nitrogen": 0}, "what": "one periodic stack of amorphous Sn₀.₉Ti₀.₁O₂ and Si(001), with two interfaces", "formula": "Sn36Ti4O96Si88", "method": "A stack is periodic, with two abrupt interfaces on Si(001), and has no native oxide, interlayer, hydrogen or fixed charge. The insulator has just enough extra anions to take the electrons of the faces' cut bonds. The insulator was melted and quenched between the faces by the learned potential PET-MAD, with every mass set to 25 u, under restraints that keep the channel whole, its back bonds free of anions, the anions apart and the film unpolarised. Then r²SCAN relaxed it for up to about eight steps at one k-point, with the channel's inner planes held, and lined up the two sides by the potentials at their atoms. The insulator's edges are medians over 6 cells of the glass alone, which PET-MAD quenched and r²SCAN relaxed. They are from PBE0 with 1/ε∞ of exact exchange, in one snapshot of PET-MAD's zero-point and 300 K vibrations. The channel's edges are HSE06's at r²SCAN's lattice, with the valence edge raised as spin–orbit coupling raises r²SCAN's. The code is our DFT code, but for the channel's lattice and spin–orbit shift and the glass's ε∞, which are VASP's.", "check_against_measurements": {"summary": "This method failed its check, against internal photoemission from one group on 12 channels and photoemission from seven groups on silicon. Between channels, a change in the insulator's conduction edge over the channel's valence edge was 0.68 eV off (root mean square), where 0.5 was allowed and predicting no change gives 0.70. A change of insulator was 0.69 eV off for electrons, against 0.64, and 0.87 for holes, against 0.92. Without silica, both were about twice as far off as predicting no change. Against internal photoemission, the conduction edges of insulators other than silica lay 0.5 eV too low on silicon, on average, and 0.5 eV too high on germanium. Barriers for holes were 0.7 eV too high on average, and Al₂O₃'s and HfO₂'s on silicon 0.9 to 2.3 eV too high. Nine of the alloy channels weren't compared, SiGe among them. The channel's gap, which the barrier for electrons subtracts, is unchecked, as are the density, the permittivity and the bonds.", "properties": {}}, "caveats": ["The potential feels no long-range field, and it sets where the ions near the interface end up, and so the interface's dipole. Melting eight pairs again in r²SCAN moved their mean barriers by up to 0.7 eV, and the standard errors leave that out.", "A stack has a gap if r²SCAN gives it over 0.3 eV at its one k-point. The others are averaged in, and the mean is unsound if they are the majority.", "By our own rule, a cell is partly crystallised if its cations' strongest Bragg peak is over half a perfect crystal's. Glassy ones have 0.15 to 0.4 of it, and some lie between.", "The hybrid's gaps of these glasses can miss those of real films by about 2 eV either way. Silica's is 9.9 eV against a measured 8.9 (Afanas'ev and Stesmans, 2000)."], "this_stack": {"electron_barrier_ev": -0.909, "hole_barrier_ev": 3.212, "r2scan_gap_at_one_k_point_ev": 0.565}, "mean_of_all_stacks": {"electron_barrier_ev": null, "hole_barrier_ev": null, "percent_with_a_gap": 30.0}, "partly_crystallised": false, "strongest_bragg_peak_of_the_cations": 0.248, "mean_atom_of_the_channel_faces": {"bonds_to_insulator_anions": 2.375, "bonds_to_insulator_cations": 0.0, "bonds_along_the_face": 0.0, "share_with_under_four_bonds": 0.0}, "largest_force_left_ev_angstrom": 1.239, "quench_ps": 14.7, "structure_from_learned_potential": {"lattice_angstrom": [[10.88, 0.0, 0.0], [0.0, 10.88, 0.0], [0.0, 0.0, 31.112]], "sites_fractional": [["Si", 0.9228, 0.9807, 0.4606], ["Si", 0.2743, 0.2802, 0.4421], ["Si", 0.9764, 0.4721, 0.4368], ["Si", 0.2538, 0.7775, 0.437], ["Si", 0.4729, 0.971, 0.4413], ["Si", 0.7719, 0.2657, 0.4331], ["Si", 0.4515, 0.5162, 0.4449], ["Si", 0.7711, 0.7568, 0.4357], ["Si", 0.1269, 0.3709, 0.3954], ["Si", 0.3757, 0.1272, 0.3987], ["Si", 0.1206, 0.8824, 0.3916], ["Si", 0.3585, 0.6352, 0.392], ["Si", 0.6369, 0.3755, 0.3904], ["Si", 0.8841, 0.1094, 0.3973], ["Si", 0.6242, 0.8731, 0.3962], ["Si", 0.8768, 0.6183, 0.3923], ["Si", 0.0018, 0.2436, 0.3519], ["Si", 0.2516, 0.0057, 0.351], ["Si", 0.001, 0.7493, 0.3499], ["Si", 0.2443, 0.499, 0.3497], ["Si", 0.4987, 0.2482, 0.3514], ["Si", 0.7484, 0.9989, 0.3515], ["Si", 0.5001, 0.75, 0.3506], ["Si", 0.7536, 0.5022, 0.3469], ["Si", 0.125, 0.125, 0.306], ["Si", 0.375, 0.375, 0.306], ["Si", 0.125, 0.625, 0.306], ["Si", 0.375, 0.875, 0.306], ["Si", 0.625, 0.125, 0.306], ["Si", 0.875, 0.375, 0.306], ["Si", 0.625, 0.625, 0.306], ["Si", 0.875, 0.875, 0.306], ["Si", 0.0, 0.0, 0.2623], ["Si", 0.25, 0.25, 0.2623], ["Si", 0.0, 0.5, 0.2623], ["Si", 0.25, 0.75, 0.2623], ["Si", 0.5, 0.0, 0.2623], ["Si", 0.75, 0.25, 0.2623], ["Si", 0.5, 0.5, 0.2623], ["Si", 0.75, 0.75, 0.2623], ["Si", 0.125, 0.375, 0.2186], ["Si", 0.375, 0.125, 0.2186], ["Si", 0.125, 0.875, 0.2186], ["Si", 0.375, 0.625, 0.2186], ["Si", 0.625, 0.375, 0.2186], ["Si", 0.875, 0.125, 0.2186], ["Si", 0.625, 0.875, 0.2186], ["Si", 0.875, 0.625, 0.2186], ["Si", 0.0, 0.25, 0.1748], ["Si", 0.25, 0.0, 0.1748], ["Si", 0.0, 0.75, 0.1748], ["Si", 0.25, 0.5, 0.1748], ["Si", 0.5, 0.25, 0.1748], ["Si", 0.75, 0.0, 0.1748], ["Si", 0.5, 0.75, 0.1748], ["Si", 0.75, 0.5, 0.1748], ["Si", 0.125, 0.125, 0.1311], ["Si", 0.375, 0.375, 0.1311], ["Si", 0.125, 0.625, 0.1311], ["Si", 0.375, 0.875, 0.1311], ["Si", 0.625, 0.125, 0.1311], ["Si", 0.875, 0.375, 0.1311], ["Si", 0.625, 0.625, 0.1311], ["Si", 0.875, 0.875, 0.1311], ["Si", 0.0036, 0.9991, 0.0855], ["Si", 0.2454, 0.2508, 0.0862], ["Si", 0.0037, 0.4954, 0.0869], ["Si", 0.2455, 0.7484, 0.0843], ["Si", 0.4997, 0.0007, 0.0869], ["Si", 0.7489, 0.2521, 0.0876], ["Si", 0.5, 0.5038, 0.0865], ["Si", 0.7484, 0.7486, 0.0883], ["Si", 0.1176, 0.3687, 0.0394], ["Si", 0.3748, 0.1266, 0.0447], ["Si", 0.1203, 0.8704, 0.0379], ["Si", 0.3621, 0.6108, 0.0397], ["Si", 0.6721, 0.424, 0.0502], ["Si", 0.8732, 0.1279, 0.0443], ["Si", 0.6222, 0.871, 0.0447], ["Si", 0.8408, 0.5872, 0.0512], ["Si", 0.9568, 0.2791, 0.9982], ["Si", 0.2646, 0.9927, 1.0], ["Si", 0.9939, 0.8195, 0.9754], ["Si", 0.2595, 0.4707, 0.9942], ["Si", 0.4443, 0.2416, 0.9859], ["Si", 0.7677, 0.9761, 0.0058], ["Si", 0.5615, 0.7421, 0.9876], ["Si", 0.7597, 0.5118, 0.9862], ["O", 0.9599, 0.0612, 0.8704], ["O", 0.551, 0.7995, 0.9375], ["O", 0.2031, 0.9086, 0.8089], ["Sn", 0.8527, 0.6823, 0.8159], ["Sn", 0.1589, 0.3378, 0.6672], ["O", 0.6613, 0.6341, 0.9867], ["O", 0.0311, 0.0225, 0.7359], ["O", 0.7658, 0.5614, 0.5504], ["O", 0.2117, 0.7772, 0.9088], ["O", 0.7055, 0.5779, 0.6459], ["O", 0.2235, 0.2354, 0.4884], ["Sn", 0.7613, 0.1513, 0.5278], ["O", 0.3311, 0.68, 0.5801], ["O", 0.3729, 0.3905, 0.4518], ["Sn", 0.5684, 0.5369, 0.6844], ["Sn", 0.6309, 0.2413, 0.6776], ["Sn", 0.1184, 0.6183, 0.9056], ["O", 0.7046, 0.7739, 0.8379], ["Ti", 0.3605, 0.1345, 0.6229], ["O", 0.1521, 0.8538, 0.5632], ["O", 0.9299, 0.6068, 0.8669], ["O", 0.7719, 0.1557, 0.7154], ["O", 0.7649, 0.2733, 0.6334], ["O", 0.1987, 0.1303, 0.5724], ["Ti", 0.9202, 0.263, 0.6023], ["O", 0.1246, 0.4242, 0.8002], ["Sn", 0.9682, 0.6429, 0.6281], ["O", 0.4311, 0.1571, 0.9413], ["O", 0.9181, 0.3152, 0.8422], ["O", 0.3638, 0.8063, 0.6745], ["Ti", 0.0691, 0.0858, 0.9272], ["O", 0.0302, 0.3218, 0.5514], ["O", 0.0322, 0.6173, 0.5634], ["O", 0.5511, 0.3841, 0.6435], ["Sn", 0.7054, 0.443, 0.6019], ["Sn", 0.7351, 0.8752, 0.9052], ["O", 0.5537, 0.6864, 0.7191], ["Sn", 0.661, 0.073, 0.7616], ["O", 0.2034, 0.4261, 0.6145], ["O", 0.3776, 0.0041, 0.8785], ["O", 0.7055, 0.0262, 0.9609], ["Sn", 0.5353, 0.9526, 0.5485], ["O", 0.4295, 0.8058, 0.7719], ["O", 0.7792, 0.2634, 0.905], ["Sn", 0.1036, 0.3067, 0.8495], ["O", 0.178, 0.1685, 0.8853], ["O", 0.8505, 0.0655, 0.7921], ["Sn", 0.9381, 0.1849, 0.7465], ["O", 0.2911, 0.3593, 0.8548], ["O", 0.3622, 0.3653, 0.9807], ["O", 0.5176, 0.0113, 0.4891], ["O", 0.3374, 0.3728, 0.7525], ["O", 0.5918, 0.2696, 0.9818], ["O", 0.3603, 0.1418, 0.8098], ["O", 0.745, 0.5045, 0.9325], ["Sn", 0.2136, 0.3022, 0.5481], ["O", 0.0542, 0.4323, 0.8989], ["O", 0.5848, 0.4727, 0.4272], ["O", 0.1515, 0.7919, 0.7272], ["Sn", 0.1954, 0.6493, 0.5369], ["Sn", 0.6101, 0.6354, 0.5256], ["O", 0.2248, 0.5427, 0.9514], ["Sn", 0.8642, 0.4371, 0.8902], ["O", 0.6927, 0.2239, 0.4745], ["Sn", 0.0342, 0.0002, 0.814], ["O", 0.3948, 0.9716, 0.5897], ["O", 0.9867, 0.6304, 0.7709], ["O", 0.4429, 0.7918, 0.8526], ["Sn", 0.1805, 0.9619, 0.7065], ["O", 0.6153, 0.941, 0.7162], ["Sn", 0.3583, 0.1971, 0.7457], ["O", 0.3638, 0.8706, 0.4516], ["O", 0.3844, 0.5471, 0.6642], ["O", 0.0513, 0.0004, 0.4868], ["O", 0.9076, 0.449, 0.6072], ["O", 0.5449, 0.5059, 0.5707], ["O", 0.6304, 0.4036, 0.724], ["O", 0.7117, 0.7026, 0.4786], ["Sn", 0.3061, 0.4818, 0.8044], ["O", 0.2061, 0.6206, 0.8407], ["O", 0.1089, 0.5128, 0.6923], ["O", 0.8542, 0.8553, 0.9927], ["Sn", 0.3928, 0.9524, 0.8151], ["Ti", 0.4899, 0.8394, 0.7162], ["Sn", 0.3781, 0.8423, 0.9132], ["Sn", 0.7021, 0.4135, 0.7845], ["O", 0.9861, 0.2069, 0.953], ["O", 0.9169, 0.1075, 0.5691], ["O", 0.5719, 0.981, 0.8046], ["O", 0.7173, 0.603, 0.7788], ["O", 0.469, 0.5945, 0.4884], ["O", 0.6878, 0.2333, 0.8022], ["O", 0.0725, 0.294, 0.7224], ["Sn", 0.0283, 0.4636, 0.7491], ["O", 0.3716, 0.2788, 0.5874], ["O", 0.1911, 0.0838, 0.9671], ["O", 0.0333, 0.2287, 0.6405], ["O", 0.7127, 0.4623, 0.8484], ["O", 0.6794, 0.0521, 0.8796], ["O", 0.642, 0.0837, 0.5678], ["Sn", 0.3665, 0.1932, 0.8767], ["O", 0.1969, 0.7086, 0.4784], ["O", 0.8952, 0.8398, 0.4465], ["O", 0.3348, 0.0134, 0.7359], ["O", 0.2764, 0.4769, 0.5389], ["Sn", 0.1446, 0.7323, 0.7922], ["Sn", 0.5547, 0.705, 0.8079], ["Sn", 0.0742, 0.0172, 0.5494], ["O", 0.5066, 0.1314, 0.645], ["O", 0.0757, 0.1754, 0.7988], ["Sn", 0.2772, 0.8372, 0.613], ["O", 0.5325, 0.2797, 0.8812], ["O", 0.7914, 0.323, 0.5521], ["O", 0.8122, 0.0071, 0.4941], ["Sn", 0.63, 0.1734, 0.928], ["O", 0.8691, 0.3933, 0.9851], ["O", 0.0171, 0.5211, 0.4846], ["Sn", 0.2476, 0.6526, 0.6934], ["Sn", 0.9277, 0.4743, 0.5382], ["O", 0.4866, 0.5313, 0.814], ["O", 0.2945, 0.2159, 0.678], ["O", 0.9832, 0.8216, 0.8146], ["Sn", 0.5545, 0.4758, 0.8894], ["O", 0.9999, 0.6884, 0.9514], ["O", 0.2576, 0.6094, 0.7578], ["O", 0.1553, 0.7179, 0.6422], ["O", 0.36, 0.9104, 0.9728], ["O", 0.5349, 0.1817, 0.7305], ["Sn", 0.806, 0.1635, 0.8502], ["O", 0.0173, 0.9328, 0.942], ["O", 0.578, 0.784, 0.5591], ["Sn", 0.3795, 0.4802, 0.5989], ["O", 0.8716, 0.3693, 0.7571], ["O", 0.8745, 0.3663, 0.4512], ["O", 0.218, 0.9941, 0.6452], ["O", 0.4296, 0.6827, 0.9995]]}, "structure_after_r2scan": {"lattice_angstrom": [[10.88, 0.0, 0.0], [0.0, 10.88, 0.0], [0.0, 0.0, 31.112]], "sites_fractional": [["Si", 0.9279, 0.9898, 0.4659], ["Si", 0.2729, 0.2853, 0.4428], ["Si", 0.973, 0.4755, 0.4364], ["Si", 0.2594, 0.7725, 0.4379], ["Si", 0.4722, 0.9737, 0.4395], ["Si", 0.7726, 0.264, 0.4321], ["Si", 0.4545, 0.5184, 0.4453], ["Si", 0.7737, 0.7641, 0.4356], ["Si", 0.1267, 0.3754, 0.3962], ["Si", 0.3734, 0.1306, 0.3994], ["Si", 0.1243, 0.8746, 0.3915], ["Si", 0.3623, 0.635, 0.3908], ["Si", 0.636, 0.3755, 0.3902], ["Si", 0.8895, 0.1078, 0.398], ["Si", 0.6255, 0.8769, 0.3961], ["Si", 0.8747, 0.6212, 0.3924], ["Si", 0.0025, 0.2457, 0.3525], ["Si", 0.251, 0.0069, 0.3518], ["Si", 0.9988, 0.7483, 0.3498], ["Si", 0.2454, 0.4993, 0.3497], ["Si", 0.4981, 0.2492, 0.3514], ["Si", 0.7513, 0.0009, 0.3516], ["Si", 0.5025, 0.7519, 0.3505], ["Si", 0.7527, 0.5025, 0.347], ["Si", 0.125, 0.125, 0.306], ["Si", 0.375, 0.375, 0.306], ["Si", 0.125, 0.625, 0.306], ["Si", 0.375, 0.875, 0.306], ["Si", 0.625, 0.125, 0.306], ["Si", 0.875, 0.375, 0.306], ["Si", 0.625, 0.625, 0.306], ["Si", 0.875, 0.875, 0.306], ["Si", 0.0, 0.0, 0.2623], ["Si", 0.25, 0.25, 0.2623], ["Si", 0.0, 0.5, 0.2623], ["Si", 0.25, 0.75, 0.2623], ["Si", 0.5, 0.0, 0.2623], ["Si", 0.75, 0.25, 0.2623], ["Si", 0.5, 0.5, 0.2623], ["Si", 0.75, 0.75, 0.2623], ["Si", 0.125, 0.375, 0.2186], ["Si", 0.375, 0.125, 0.2186], ["Si", 0.125, 0.875, 0.2186], ["Si", 0.375, 0.625, 0.2186], ["Si", 0.625, 0.375, 0.2186], ["Si", 0.875, 0.125, 0.2186], ["Si", 0.625, 0.875, 0.2186], ["Si", 0.875, 0.625, 0.2186], ["Si", 0.0, 0.25, 0.1748], ["Si", 0.25, 0.0, 0.1748], ["Si", 0.0, 0.75, 0.1748], ["Si", 0.25, 0.5, 0.1748], ["Si", 0.5, 0.25, 0.1748], ["Si", 0.75, 0.0, 0.1748], ["Si", 0.5, 0.75, 0.1748], ["Si", 0.75, 0.5, 0.1748], ["Si", 0.125, 0.125, 0.1311], ["Si", 0.375, 0.375, 0.1311], ["Si", 0.125, 0.625, 0.1311], ["Si", 0.375, 0.875, 0.1311], ["Si", 0.625, 0.125, 0.1311], ["Si", 0.875, 0.375, 0.1311], ["Si", 0.625, 0.625, 0.1311], ["Si", 0.875, 0.875, 0.1311], ["Si", 0.0059, 0.9984, 0.0859], ["Si", 0.2421, 0.2545, 0.0874], ["Si", 0.0044, 0.4963, 0.0871], ["Si", 0.2469, 0.7488, 0.0846], ["Si", 0.5007, 0.9993, 0.0877], ["Si", 0.7501, 0.2491, 0.0877], ["Si", 0.5021, 0.4985, 0.0838], ["Si", 0.7481, 0.751, 0.0884], ["Si", 0.1172, 0.372, 0.039], ["Si", 0.3718, 0.1276, 0.0482], ["Si", 0.1242, 0.8738, 0.0378], ["Si", 0.3624, 0.6148, 0.0404], ["Si", 0.6533, 0.3882, 0.0404], ["Si", 0.877, 0.1263, 0.0451], ["Si", 0.6235, 0.872, 0.0446], ["Si", 0.862, 0.6098, 0.049], ["Si", 0.958, 0.2777, 0.9997], ["Si", 0.2685, 0.0, 0.0], ["Si", 0.9971, 0.8278, 0.9761], ["Si", 0.2585, 0.4777, 0.9954], ["Si", 0.4473, 0.2539, 0.9949], ["Si", 0.7686, 0.9799, 0.0069], ["Si", 0.5622, 0.7388, 0.9889], ["Si", 0.7751, 0.5246, 0.9894], ["O", 0.9646, 0.0753, 0.8712], ["O", 0.5581, 0.7967, 0.939], ["O", 0.2112, 0.9244, 0.8135], ["Sn", 0.8619, 0.6999, 0.8162], ["Sn", 0.1636, 0.348, 0.67], ["O", 0.6473, 0.6175, 0.992], ["O", 0.0415, 0.0393, 0.7373], ["O", 0.7786, 0.5971, 0.5547], ["O", 0.2193, 0.7879, 0.9125], ["O", 0.6981, 0.603, 0.6501], ["O", 0.2229, 0.2441, 0.4896], ["Sn", 0.7657, 0.1782, 0.5296], ["O", 0.359, 0.6647, 0.5867], ["O", 0.3743, 0.3938, 0.4514], ["Sn", 0.5648, 0.5575, 0.6893], ["Sn", 0.6264, 0.2596, 0.6773], ["Sn", 0.126, 0.6288, 0.9064], ["O", 0.7109, 0.7903, 0.8375], ["Ti", 0.3607, 0.1328, 0.6193], ["O", 0.2104, 0.8366, 0.5582], ["O", 0.936, 0.6195, 0.8662], ["O", 0.7704, 0.1716, 0.7145], ["O", 0.7619, 0.3075, 0.6357], ["O", 0.2073, 0.1347, 0.5756], ["Ti", 0.9228, 0.2855, 0.6044], ["O", 0.1236, 0.4418, 0.8015], ["Sn", 0.9842, 0.6694, 0.6258], ["O", 0.4628, 0.1723, 0.9507], ["O", 0.9183, 0.3268, 0.8447], ["O", 0.3869, 0.8088, 0.6739], ["Ti", 0.0728, 0.0942, 0.9272], ["O", 0.0375, 0.3434, 0.556], ["O", 0.0543, 0.6266, 0.5637], ["O", 0.5439, 0.4066, 0.645], ["Sn", 0.716, 0.474, 0.6048], ["Sn", 0.7367, 0.8813, 0.9037], ["O", 0.5525, 0.6997, 0.7299], ["Sn", 0.6634, 0.0901, 0.7619], ["O", 0.2206, 0.4262, 0.6176], ["O", 0.3901, 0.0194, 0.8826], ["O", 0.7067, 0.0404, 0.9636], ["Sn", 0.5488, 0.967, 0.545], ["O", 0.4248, 0.82, 0.7766], ["O", 0.7764, 0.2787, 0.9077], ["Sn", 0.1051, 0.3211, 0.8502], ["O", 0.1819, 0.1809, 0.886], ["O", 0.8528, 0.0814, 0.7926], ["Sn", 0.939, 0.1989, 0.7454], ["O", 0.2935, 0.3714, 0.8551], ["O", 0.3612, 0.3698, 0.9841], ["O", 0.5165, 0.0202, 0.4867], ["O", 0.3393, 0.3807, 0.7544], ["O", 0.5948, 0.306, 0.999], ["O", 0.3634, 0.1495, 0.8107], ["O", 0.7784, 0.5359, 0.9372], ["Sn", 0.2176, 0.3048, 0.5497], ["O", 0.0578, 0.4438, 0.8993], ["O", 0.5876, 0.4714, 0.4281], ["O", 0.1663, 0.8102, 0.7275], ["Sn", 0.2245, 0.6537, 0.5395], ["Sn", 0.6157, 0.6423, 0.5255], ["O", 0.2298, 0.5456, 0.951], ["Sn", 0.8679, 0.4539, 0.8908], ["O", 0.6932, 0.2353, 0.475], ["Sn", 0.0411, 0.0176, 0.814], ["O", 0.4149, 0.9791, 0.5901], ["O", 0.9927, 0.6493, 0.7705], ["O", 0.4544, 0.8057, 0.8557], ["Sn", 0.1881, 0.9811, 0.7043], ["O", 0.6155, 0.9535, 0.7181], ["Sn", 0.3584, 0.2045, 0.7461], ["O", 0.3678, 0.869, 0.4508], ["O", 0.3846, 0.5554, 0.6708], ["O", 0.0572, 0.0002, 0.4914], ["O", 0.9124, 0.4776, 0.6104], ["O", 0.5594, 0.5099, 0.5697], ["O", 0.6324, 0.4199, 0.7252], ["O", 0.714, 0.7013, 0.4771], ["Sn", 0.3072, 0.4934, 0.8048], ["O", 0.2098, 0.6357, 0.8425], ["O", 0.1112, 0.5278, 0.6933], ["O", 0.854, 0.8593, 0.9919], ["Sn", 0.4007, 0.9636, 0.8189], ["Ti", 0.4857, 0.859, 0.7207], ["Sn", 0.3858, 0.8511, 0.9159], ["Sn", 0.7031, 0.4252, 0.7863], ["O", 0.9884, 0.2149, 0.9527], ["O", 0.898, 0.1442, 0.575], ["O", 0.5771, 0.995, 0.8053], ["O", 0.7268, 0.6136, 0.7819], ["O", 0.4736, 0.5975, 0.4889], ["O", 0.686, 0.2459, 0.8044], ["O", 0.0742, 0.3117, 0.725], ["Sn", 0.0266, 0.4799, 0.7498], ["O", 0.3817, 0.2803, 0.5858], ["O", 0.1989, 0.0911, 0.9661], ["O", 0.0312, 0.2447, 0.6441], ["O", 0.7124, 0.4718, 0.8516], ["O", 0.6831, 0.063, 0.8814], ["O", 0.6364, 0.1081, 0.5656], ["Sn", 0.3667, 0.2048, 0.8753], ["O", 0.2114, 0.6948, 0.4785], ["O", 0.8919, 0.8512, 0.4492], ["O", 0.347, 0.0146, 0.7358], ["O", 0.2885, 0.4774, 0.5415], ["Sn", 0.1545, 0.7504, 0.7931], ["Sn", 0.5609, 0.7159, 0.8067], ["Sn", 0.0723, 0.9954, 0.5589], ["O", 0.5043, 0.1485, 0.646], ["O", 0.0808, 0.1926, 0.8004], ["Sn", 0.3091, 0.8331, 0.6129], ["O", 0.5298, 0.2869, 0.8833], ["O", 0.7949, 0.3568, 0.5522], ["O", 0.8167, 0.0262, 0.4983], ["Sn", 0.6358, 0.1822, 0.9303], ["O", 0.8562, 0.3843, 0.99], ["O", 0.0063, 0.5285, 0.4841], ["Sn", 0.2511, 0.6637, 0.695], ["Sn", 0.9343, 0.495, 0.5407], ["O", 0.4907, 0.5402, 0.8167], ["O", 0.2845, 0.2115, 0.6818], ["O", 0.9894, 0.8399, 0.8142], ["Sn", 0.5461, 0.4847, 0.8871], ["O", 0.0057, 0.6974, 0.9513], ["O", 0.2642, 0.6241, 0.7597], ["O", 0.1705, 0.7305, 0.6419], ["O", 0.3729, 0.925, 0.9739], ["O", 0.5362, 0.1988, 0.7316], ["Sn", 0.8076, 0.1753, 0.8516], ["O", 0.0192, 0.9425, 0.943], ["O", 0.5772, 0.7957, 0.5558], ["Sn", 0.3973, 0.474, 0.6019], ["O", 0.8716, 0.3829, 0.7597], ["O", 0.8767, 0.3642, 0.448], ["O", 0.2383, 0.9904, 0.643], ["O", 0.4245, 0.6909, 0.9995]]}, "definitions": "The barrier for holes is the channel's valence edge less the insulator's, and that for electrons is the insulator's conduction edge less the channel's. By our own rule, the glass's valence edge passes over one filled level for every 20 anions, which in oxides usually puts it 0.2 to 0.7 eV under the highest, and with nitrogen can put it further. Its conduction edge passes over up to as many empty levels that are spread over fewer than ten atoms.", "notes_on_the_results": {"why_null": "Most of this design's stacks have no gap, so charge can cross their interfaces and pin the line-up. The mean barriers are left null, as are those of each stack with no gap."}, "run_times": ["r²SCAN and HSE06 on the channel's crystal in our DFT code (8 atoms): 26 s on 16 vCPUs (Intel Xeon).", "melt, quench and vibrations of the glass with PET-MAD, 6 runs (111 atoms): 895 to 1,900 s each on 4 vCPUs (AMD EPYC, Intel Xeon).", "r²SCAN relaxation of the glass in our DFT code, 6 runs (111 atoms): 127 to 674 s each on 16 vCPUs (AMD EPYC, Intel Xeon).", "levels of the glass in our DFT code, once with HSE06 and twice with dielectric-dependent PBE0, 6 runs (111 atoms): 401 to 671 s each on 16 vCPUs (AMD EPYC, Intel Xeon).", "melt and quench of the insulator on the channel with PET-MAD, 10 runs (224 atoms): 416 to 1,428 s each on 16 vCPUs (AMD EPYC, Intel Xeon).", "r²SCAN relaxation of the stack in our DFT code, 10 runs (224 atoms): 136 to 316 s each on 16 vCPUs (AMD EPYC, Intel Xeon)."]}